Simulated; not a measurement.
{"formula": "SiC", "space_group": "R3m", "property": "Seebeck coefficient against doping and temperature", "of": {"carriers": "electrons"}, "method": {"name": "Boltzmann equation at a constant relaxation time, on r²SCAN's bands with spin–orbit coupling", "program": "The DFT code and BoltzTraP2 26.3.1", "known_error": "In our only tests with gaps over 1 eV in r²SCAN, on three oxides and TiCoSb, whose gaps reach 2.2 eV, it fell short of all 14 measured coefficients, typically by a third. Our checks add no k-points between the lines that a note describes, so a value can occasionally be off by several times what they show, above all where many bands cross near an edge, as in a supercell."}, "notes": ["Each mass is that of one parabolic band with as many electrons and the same conductivity or Seebeck coefficient.", "The values without an axis are for grains of all orientations side by side.", "While one sign of carrier conducts, the coefficient depends on how the relaxation time changes with energy, and not on its length. The second set of values has scattering in proportion to the density of states, which in doped crystals missed measurements by more, nearly always falling short, and sometimes had the wrong sign.", "The highest power factor is sought among the dopings of 10¹⁷ to 10²¹ per cm³ that give the coefficient the carriers' own sign, and leave the Fermi level within 0.5 eV of the gap.", "Doping only moves the Fermi level in the static crystal's bands, which is crude at 10²¹ per cm³. Phonon drag and polarons are left out, and whether the crystal can be so doped or so heated isn't calculated.", "The remaining notes are on the crystal's structure and ground state.", "The gap in r²SCAN is typically 20 to 30% too narrow, by our tests."], "structure": {"cell": {"a": 3.078, "c": 128.413}, "sites": [["Si", "3a", 0, 0, 0], ["Si", "3a", 0, 0, 0.0392], ["Si", "3a", 0, 0, 0.0785], ["Si", "3a", 0, 0, 0.1569], ["Si", "3a", 0, 0, 0.1961], ["Si", "3a", 0, 0, 0.2745], ["Si", "3a", 0, 0, 0.3137], ["Si", "3a", 0, 0, 0.3922], ["Si", "3a", 0, 0, 0.451], ["Si", "3a", 0, 0, 0.5098], ["Si", "3a", 0, 0, 0.5686], ["Si", "3a", 0, 0, 0.6275], ["Si", "3a", 0, 0, 0.6863], ["Si", "3a", 0, 0, 0.7647], ["Si", "3a", 0, 0, 0.804], ["Si", "3a", 0, 0, 0.8824], ["Si", "3a", 0, 0, 0.9216], ["C", "3a", 0, 0, 0.0147], ["C", "3a", 0, 0, 0.0539], ["C", "3a", 0, 0, 0.0932], ["C", "3a", 0, 0, 0.1716], ["C", "3a", 0, 0, 0.2108], ["C", "3a", 0, 0, 0.2892], ["C", "3a", 0, 0, 0.3285], ["C", "3a", 0, 0, 0.4069], ["C", "3a", 0, 0, 0.4658], ["C", "3a", 0, 0, 0.5246], ["C", "3a", 0, 0, 0.5834], ["C", "3a", 0, 0, 0.6422], ["C", "3a", 0, 0, 0.701], ["C", "3a", 0, 0, 0.7794], ["C", "3a", 0, 0, 0.8187], ["C", "3a", 0, 0, 0.8971], ["C", "3a", 0, 0, 0.9363]], "relaxed_in": "r²SCAN", "starting_structure": "a calculated one from the Materials Project"}, "values": {"net_doping_per_cm3": [1e+18, 1e+19, 1e+20, 1e+21], "seebeck_coefficient_microvolt_per_K": {"300 K": [-522, -326, -148, -39], "600 K": [-615, -417, -225, -72], "900 K": [-666, -468, -273, -100]}, "seebeck_coefficient_with_scattering_by_density_of_states_microvolt_per_K": {"300 K": [-474, -278, -110, -30], "600 K": [-565, -367, -180, -54], "900 K": [-619, -421, -229, -77]}, "seebeck_coefficient_by_axis_microvolt_per_K": {"a": {"300 K": [-519, -323, -145, -40], "600 K": [-613, -416, -225, -74], "900 K": [-667, -469, -274, -103]}, "c": {"300 K": [-621, -420, -199, null], "600 K": [null, null, null, null], "900 K": [null, null, null, null]}}, "conductivity_over_relaxation_time_1e18_per_ohm_m_s": {"300 K": [0.054, 0.55, 5.5, 53], "600 K": [0.055, 0.55, 5.5, 52], "900 K": [0.054, 0.54, 5.4, 51]}, "conductivity_over_relaxation_time_by_axis_1e18_per_ohm_m_s": {"a": {"300 K": [0.079, 0.79, 7.8, 76], "600 K": [0.078, 0.78, 7.8, 75], "900 K": [0.077, 0.77, 7.6, 74]}, "c": {"300 K": [0.0051, 0.054, 0.83, null], "600 K": [null, null, null, null], "900 K": [null, null, null, null]}}, "fermi_level_above_the_conduction_band_bottom_eV": {"300 K": [-0.09, -0.03, 0.05, 0.27], "600 K": [-0.24, -0.12, 0.02, 0.27], "900 K": [-0.41, -0.23, -0.04, 0.26]}, "conductivity_mass_in_electron_masses": {"300 K": [0.52, 0.52, 0.51, 0.53], "600 K": [0.51, 0.51, 0.51, 0.54], "900 K": [0.52, 0.52, 0.52, 0.55]}, "seebeck_mass_in_electron_masses": {"300 K": [1.2, 1.3, 1.3, 1.3], "600 K": [1.3, 1.3, 1.3, 1.2], "900 K": [1.3, 1.3, 1.3, 1.2]}, "highest_power_factor_over_relaxation_time_1e10_W_per_m_K2_s": {"300 K": 12, "600 K": 34, "900 K": 57}, "doping_at_that_power_factor_per_cm3": {"300 K": 1e+20, "600 K": 3e+20, "900 K": 5e+20}, "seebeck_coefficient_at_that_power_factor_microvolt_per_K": {"300 K": -125, "600 K": -135, "900 K": -147}, "gap_of_these_bands_eV": 2.35}, "ground_state": {"method": "r²SCAN", "program": "dft", "energy_above_hull_meV_per_atom": 0, "magnetic_order": "none"}, "notes_on_the_results": {"notes": ["The bands have a gap of 2.35 eV, against a gap of 2.36 eV without spin–orbit coupling.", "The sums count the calculated bands' states within 1.2 eV of the band edges, with BoltzTraP2's limit on the Fermi function's argument (fd._FD_XMAX) set to 60. For the second set, our script finds the mean squared velocity at each energy in bins of 0.005 meV, on up to eight randomly shifted k-meshes.", "BoltzTraP2 interpolated the bands from 446 k-points that symmetry leaves distinct, and misses further points near the edges by about 4 meV. The crystal's lattice planes lie up to 42.8 Å apart, so each k-point near a band edge was put on a line of 16 across the zone, at right angles to those planes. As a check, the sums were repeated with lines of half as many, and with a Fourier series that is smoother from one line to the next, each time with other random shifts. That changes the given tables of Seebeck coefficients and conductivities by 5% or less, with a coefficient's size taken as at least 86 μV/K and at most 500. Any that it changes by over 5%, or doesn't give, is null, as is an axis's coefficient wherever its conductivity is. So is any mass or power factor that rests on one, or itself changes by over 10%, or whose best doping isn't settled."]}, "run_times": {"this_property": ["r²SCAN+SOC single point with band energies, 3 runs (34 atoms, 64 k-points): from 34 s (bands at 26 k-points) to 68 s (bands at 66 k-points) on 16 vCPUs (AMD EPYC), summing to 2.3 min.", "r²SCAN+SOC single point with band energies, 2 runs (34 atoms, 64 k-points): 3.8 min (bands at 189 k-points) and 10 min (bands at 190 k-points) on 16 vCPUs (Intel Xeon).", "BoltzTraP2, band interpolation and Boltzmann transport (34 atoms, 84 bands, 446 irreducible k-points): 9.6 min on 16 vCPUs (AMD EPYC).", "BoltzTraP2, band interpolation and Boltzmann transport, 2 runs (34 atoms, 84 bands): 2.5 min (230 irreducible k-points) and 13 min (446 irreducible k-points) on 4 vCPUs (AMD EPYC).", "Together these used 7.9 vCPU-hours."]}}